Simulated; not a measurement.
{"title": "On bare amorphous HfO₂, one Hf atom takes 3 hfac", "sort": "removal by an acid", "process": "A model of a step in thermal atomic layer etching. Materials and reagents are varied systematically, so this pair needn't be a known or workable etch.", "surface": "bare amorphous HfO₂. The reacting atom is one of the top Hf atoms, chosen for its low coordination. It starts with 5 O as neighbours.", "notation": "Each energy is that of its equation's right side less the left, so it's negative where energy is released. What isn't in square brackets is a gas. hfac is hexafluoroacetylacetonate.", "series": [{"series": "On oxides, a metal atom takes 3 hfac", "what_changes": "the surface", "here": "bare amorphous HfO₂"}, {"series": "On bare amorphous HfO₂, one Hf atom takes 3 of an anionic ligand", "what_changes": "the ligand", "here": "hfac"}, {"series": "On bare amorphous HfO₂, one Hf atom takes one hfac after another", "what_changes": "their number", "here": 3}], "method": {"slab": "The slab was cut from a glass that the learned potential PET-MAD-S 1.6 quenched from the melt, and that r²SCAN+rVV10 relaxed to zero stress. Its lower part is held, and carries three split water molecules. That potential placed the water, and annealed the slab, and r²SCAN+rVV10 then chose among several forms. For this record DFT relaxed all but the 49 held atoms of the slab's 93 (Hf₂₈H₆O₅₉), in a periodic cell of 11.05 by 10.82 Å at 92° (1.19 nm²) that is 30 Å high.", "dft": "Plane-wave PAW DFT in our DFT code, with a cutoff of 570 eV (around which the plane waves fade out), the Γ point alone, Gaussian smearing of 0.02 eV and a dipole correction. Each gas is one molecule in a box, at the same cutoff. Structures were converged on r²SCAN+rVV10's own forces, to 0.03 eV/Å unless a doubt says otherwise, by our optimiser, in which a learned potential only chooses the next point. Each energy is then a single point with a search for lower electronic states, magnetic ones included. The values in HSE06-D3(BJ), rev-vdW-DF2, RPBE and ωB97M-V are such single points on r²SCAN+rVV10's structures, and not those methods' own minima or saddles. RPBE has no dispersion term, so can put a state that dispersion binds, as it does a large adsorbed molecule, far too high.", "search": "Each changed surface was searched with the potential PET-MAD-S 1.6, learned from r²SCAN without spin, with D3(BJ) added, in 528 to 576 relaxations from random starts, short hot dynamics, ligands placed anew, hops of anions and hops of protons. Only forms in which every ligand is whole and bonded to the reacting atom, and no other metal atom has moved by over 1.6 Å, were counted. Those counts include a deeper search, from new starts and with more moves of anions, for the surface with 2 hfac on its Hf atom and 2 H on its O atoms and the surface with 3 hfac on its Hf atom and 3 H on its O atoms. For the surface with 2 hfac on its Hf atom and 2 H on its O atoms, DFT also relaxed a form that was found from another start, or on the matching slab of Zr. Molecules' shapes and spins were searched with the learned potential OrbMol-v2. DFT relaxed the lowest one or few of each, and its own lowest is given. A lower form may exist."}, "known_errors": ["This sort missed our check against whether acetylacetone etches oxide powders continuously, a little or not at all, which tests only an order. Over 9 cases, the energy of an atom's whole removal from one flat face in r²SCAN+rVV10 put 7 of 20 like pairs (35%) in the measured order, where the mark was 75% and chance gives 50%. So these energies alone don't tell which oxides an acid etches. No other acid was tested. Split afterwards, 4 of 6 pairs of one valence were right, but only 3 of the other 14. The likely reason is that these energies lack the entropy of the gas that is used up, and so favour a metal that takes more ligands.", "A search with twice the effort and another seed led DFT to a form of one of the changed surfaces over 0.1 eV lower in 11 of 46 repeated cases (by up to 1.33 eV). Those repeats were made without any deeper search. On halides, slabs with 1.5 to 2.1 times the atoms changed 12 cases' energies by 0.076 eV on average (2.1% of their mean size), and by at most 0.22. VASP, on the same structures and where it found the same total moments, changed 26 cases' energies by 0.035 eV on average (1.3% of their mean size), and by at most 0.18. A finer k-mesh changed 24 cases' energies by 0.007 eV on average (0.2% of their mean size), and by at most 0.08.", "With two or more ligands on the atom, one search alone can miss a far lower form. ", "Molecules and crystals passed our check of the changes between like cases, against measured or tabulated enthalpies, which include the vibrations that these energies lack. r²SCAN+rVV10's mean errors, with their shares of the enthalpies' mean size, were 0.17 eV (5%) for 19 sublimations of halides, 0.10 eV (9%) for 13 gaseous dimers and adducts, 0.31 eV (33%) for 9 gas reactions that each exchange two to four F for Cl (half of it from InF₃ alone) and 0.33 eV (35%) for 4 reactions that form gaseous acetylacetonates. In the first two groups its values mostly lie above the enthalpies. On r²SCAN+rVV10's structures the four shares were 4, 8, 50 and 52% in HSE06-D3(BJ); 11, 10, 39 and 46% in rev-vdW-DF2; 43, 42, 41 and 53% in RPBE; 4, 5, 35 and 24% in ωB97M-V.", "Energies are electronic ones, extrapolated to no smearing, with no zero-point, thermal or entropy terms and no spin–orbit coupling. They hold for this slab and coverage, and the slab's size wasn't varied for this case.", "These are differences between minima. No barrier was calculated, nor any decomposition of the ligands, and each gas is the one written molecule, though some would condense or form larger ones."], "doubts": ["This is one patch of 1.2 nm² of one glass, whose sites differ from each other and from other patches'.", "Some of these results are doubtful; see the notes after them."], "values": [{"quantity": "energy to take up the last ligand from its acid", "definition": "[the surface with 2 hfac on its Hf atom and 2 H on its O atoms] + Hhfac → [the surface with 3 hfac on its Hf atom and 3 H on its O atoms]", "eV": {"r²SCAN+rVV10": -1.16, "HSE06-D3(BJ)": -0.88, "rev-vdW-DF2": -1.02, "RPBE": -0.3, "ωB97M-V": -1.1}, "agreement": "The 4 methods with dispersion agree on the sign, and span 0.28 eV, or 24% of r²SCAN+rVV10's value. RPBE, without dispersion, has the same sign as r²SCAN+rVV10."}], "notes": ["In the search for the surface with 2 hfac on its Hf atom and 2 H on its O atoms, the learned potential met a form 0.94 eV below the given one, in which a ligand broke up or bonded to another atom than a metal's, and which DFT didn't calculate. That form was passed over, so the state may be metastable.", "With 3 hfac, the Hf atom has moved 3.0 Å from its site, and is already partly removed."], "states": {"about": "All of these are r²SCAN+rVV10's, unless a key names another method. An atom's number is its place in the cell, and a bonded neighbour is any atom within about 1.3 times the sum of the covalent radii. A slab's gap and edges are those of the whole thin slab at its k-points, surface states and underside included, so they aren't the material's own. The dipole is the whole cell's, and is positive where its positive end is on top. Numbers differ from state to state. Positions are those of the reacting atom, its ligands and their bonded neighbours, or of the atoms around a vacancy, with the vacuum along +z.", "each": [{"state": "the starting surface", "formula": "Hf₂₈H₆O₅₉", "bonded_neighbours_Å": {"Hf84": "O68 2.01, O83 2.01, O54 2.02, O81 2.06, O78 2.22"}, "bonds_that_tie_it_to_the_surface_Å": {"Hf84": [2.01, 2.01, 2.02, 2.06, 2.22]}, "bader_charges_e": {"Hf84": 2.67}, "gap_eV": {"r²SCAN+rVV10": 4.29, "HSE06-D3(BJ)": 5.35}, "band_edges_from_the_vacuum_eV": {"r²SCAN+rVV10": {"highest_filled": -7.09, "lowest_empty": -2.8}, "HSE06-D3(BJ)": {"highest_filled": -7.79, "lowest_empty": -2.43}}, "dipole_e_Å": -0.37, "positions_Å": "O54 0.50 6.81 13.90; O68 3.05 8.14 14.26; O78 0.85 4.96 15.83; O81 3.36 5.31 15.56; O83 0.99 8.44 15.93; Hf84 1.97 6.80 15.29"}, {"state": "the surface with 2 hfac on its Hf atom and 2 H on its O atoms", "formula": "Hf₂₈C₁₀H₁₀O₆₃F₁₂", "other_starts_relaxed_by_dft_lie_higher_by_eV": [0.46, 0.46, 0.5, 0.7], "bonded_neighbours_Å": {"Hf84": "O81 2.06, O68 2.08, O83 2.12, O78 2.16, O96 2.21, O54 2.28, O110 2.29", "H94": "O82 0.96", "H95": "O72 0.97"}, "bonds_that_tie_it_to_the_surface_Å": {"Hf84": [2.06, 2.08, 2.12, 2.16, 2.28]}, "ligands'_bonds_to_metal_atoms_Å": ["hfac: O96–Hf84 2.21, O108–Hf71 2.19", "hfac: O110–Hf84 2.29, O122–Hf79 2.18"], "rise_from_its_starting_place_Å": 0.29, "bader_charges_e": {"Hf84": 2.78, "O96": -1.24, "O108": -1.25, "O110": -1.21, "O122": -1.28, "sum over the ligands": -1.63}, "gap_eV": {"r²SCAN+rVV10": 2.56, "HSE06-D3(BJ)": 3.58}, "dipole_e_Å": -0.09}, {"state": "the surface with 3 hfac on its Hf atom and 3 H on its O atoms", "formula": "Hf₂₈C₁₅H₁₂O₆₅F₁₈", "other_starts_relaxed_by_dft_lie_higher_by_eV": [0.35, 0.38, 0.39, 0.61], "bonded_neighbours_Å": {"Hf84": "8 O at 2.04 to 2.36", "H94": "O68 0.96", "H95": "O82 0.96", "H96": "O83 0.96"}, "bonds_that_tie_it_to_the_surface_Å": {"Hf84": [2.04, 2.06]}, "ligands'_bonds_to_metal_atoms_Å": ["hfac: O97–Hf84 2.29, O109–Hf84 2.17", "hfac: O111–Hf84 2.21, O123–Hf84 2.23", "hfac: O125–Hf79 2.30, O125–Hf84 2.36, O137–Hf84 2.17"], "rise_from_its_starting_place_Å": 2.47, "bader_charges_e": {"Hf84": 2.78, "O97": -1.21, "O109": -1.23, "O111": -1.22, "O123": -1.22, "O125": -1.28, "O137": -1.22, "sum over the ligands": -2.35}, "gap_eV": {"r²SCAN+rVV10": 2.45, "HSE06-D3(BJ)": 3.49}, "band_edges_from_the_vacuum_eV": {"r²SCAN+rVV10": {"highest_filled": -6.71, "lowest_empty": -4.26}, "HSE06-D3(BJ)": {"highest_filled": -7.41, "lowest_empty": -3.91}}, "dipole_e_Å": -0.1, "positions_Å": "O68 3.20 8.26 14.29; O78 0.66 4.75 16.08; Hf79 1.88 3.23 15.16; O81 3.15 4.75 16.29; O82 3.49 -0.20 16.70; O83 0.98 8.91 15.87; Hf84 1.76 5.13 17.76; H94 3.09 7.52 14.89; H95 3.01 -0.35 17.51; H96 1.13 8.45 16.71; O97 1.55 5.86 19.92; C98 2.12 6.77 20.57; C99 1.60 6.93 22.00; F100 1.61 5.76 22.64; F101 0.34 7.38 21.95; F102 2.32 7.81 22.71; C103 3.14 7.60 20.10; C104 3.52 7.57 18.77; C105 4.78 8.36 18.42; F106 5.82 7.80 19.06; F107 4.69 9.64 18.86; F108 5.04 8.37 17.12; O109 2.98 6.92 17.82; H110 3.65 8.26 20.78; O111 0.14 4.08 18.83; C112 -0.95 4.48 19.30; C113 -1.67 3.47 20.21; F114 -2.15 2.46 19.48; F115 -0.81 2.98 21.11; F116 -2.69 4.02 20.88; C117 -1.55 5.71 19.08; C118 -0.91 6.74 18.38; C119 -1.74 8.03 18.32; F120 -1.16 8.97 17.56; F121 -1.90 8.54 19.55; F122 -2.97 7.80 17.82; O123 0.24 6.76 17.88; H124 -2.52 5.91 19.50; O125 1.73 2.79 17.41; C126 1.88 1.97 18.39; C127 0.84 0.85 18.53; F128 -0.07 0.88 17.58; F129 0.23 0.93 19.72; F130 1.43 -0.39 18.52; C131 2.86 2.04 19.34; C132 3.69 3.18 19.37; C133 5.02 3.12 20.15; F134 4.75 3.36 21.45; F135 5.59 1.91 20.07; F136 5.87 4.04 19.72; O137 3.36 4.32 18.98; H138 3.01 1.24 20.04"}, {"state": "Hhfac", "formula": "C₅H₂O₂F₆", "bonded_neighbours_Å": {"H1": "O14 1.01"}, "bader_charges_e": {"H1": 0.65, "O14": -1.16}}]}, "notes_on_the_results": {"doubts": ["In the surface with 2 hfac on its Hf atom and 2 H on its O atoms the ligands come within 2.7 Å of their periodic images, so its energy is that of a crowded layer.", "In the surface with 3 hfac on its Hf atom and 3 H on its O atoms the ligands come within 2.6 Å of their periodic images, so its energy is that of a crowded layer."]}, "run_times": ["r²SCAN+rVV10 relaxation in our DFT code, with the learned potential PET-MAD choosing the steps, 11 runs (93 to 138 atoms): 36 to 182 s each on 16 vCPUs (AMD EPYC, AMD EPYC 9755).", "r²SCAN+rVV10 single point in our DFT code, with a search for lower electronic states, 11 runs (93 to 138 atoms): 109 to 533 s each on 16 vCPUs (AMD EPYC, Intel Xeon, Intel Xeon 6975P-C).", "search for low forms with the learned potential PET-MAD and D3(BJ), 7 runs (96 to 138 atoms): 1,387 to 4,000 s each on 16 vCPUs (AMD EPYC, Intel Xeon).", "search for low forms with the learned potential PET-MAD and D3(BJ) (93 atoms): 1,671 s on 32 vCPUs (AMD EPYC).", "rev-vdW-DF2 single point in our DFT code, with a search for lower electronic states, 3 runs (93 to 138 atoms): 45 to 100 s each on 16 vCPUs (AMD EPYC).", "RPBE single point in our DFT code, with a search for lower electronic states, 3 runs (93 to 138 atoms): 38 to 61 s each on 16 vCPUs (AMD EPYC).", "HSE06-D3(BJ) single point in our DFT code, with a search for lower electronic states (93 atoms): 17 s on one H200.", "ωB97M-V single point in our DFT code, with a search for lower electronic states (93 atoms): 49 s on one H200.", "HSE06-D3(BJ) single point in our DFT code, with a search for lower electronic states (123 atoms): 23 s on one H100.", "ωB97M-V single point in our DFT code, with a search for lower electronic states (123 atoms): 49 s on one H100.", "HSE06-D3(BJ) single point in our DFT code, with a search for lower electronic states (138 atoms): 540 s on 16 vCPUs (AMD EPYC).", "ωB97M-V single point in our DFT code, with a search for lower electronic states (138 atoms): 2,435 s on 16 vCPUs (Intel Xeon).", "search for a molecule's low forms with the learned potential OrbMol-v2 (15 atoms): 82 s on 8 vCPUs (AMD EPYC).", "r²SCAN+rVV10 relaxation of a molecule in our DFT code, with the learned potential OrbMol-v2 choosing the steps (15 atoms): 27 s on 16 vCPUs (AMD EPYC).", "r²SCAN+rVV10 single point of a molecule in our DFT code, with a search for lower electronic states (15 atoms): 29 s on 16 vCPUs (AMD EPYC).", "rev-vdW-DF2 single point of a molecule in our DFT code, with a search for lower electronic states (15 atoms): 20 s on 16 vCPUs (AMD EPYC).", "RPBE single point of a molecule in our DFT code, with a search for lower electronic states (15 atoms): 13 s on 16 vCPUs (AMD EPYC).", "HSE06-D3(BJ) single point of a molecule in our DFT code, with a search for lower electronic states (15 atoms): 19 s on one H200.", "ωB97M-V single point of a molecule in our DFT code, with a search for lower electronic states (15 atoms): 22 s on one H200."]}